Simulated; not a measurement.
{"formula": "Ba4Re2O9(BO3)", "space_group": "Cm", "property": "band gap", "method": {"name": "HSE06, without phonons or spin–orbit coupling", "program": "dft", "known_error": "In our one test on a magnet of a 4d or 5d metal HSE06's gap was about 2 eV wider than the measured one, and in 44 magnetic insulators of 3d metals it missed by 0.7 eV on average."}, "notes": ["Whether the gap is direct is judged in the zone of the magnetic cell, which is twice as large as the crystal's primitive cell and folds its bands.", "Spin–orbit coupling, which is left out, may change this gap.", "An atomic sphere holds only a third to three quarters of a 4d or 5d ion's spin.", "The remaining notes are on the crystal's structure and ground state.", "The magnetic orders were compared without spin–orbit coupling, which is strong on Re, and can change which is lowest.", "r²SCAN can choose the wrong magnetic order, or give one to a crystal that really has none."], "caution": "Some of these results are doubtful; see the notes after them.", "values": {"band_gap_eV": 1.63, "gap_type": "indirect", "least_direct_gap_eV": 1.69, "band_gap_with_spin_orbit_eV": null, "sizes_of_the_largest_moments_within_atomic_spheres_μB": {"Re": 0.35, "O": 0.11}}, "structure": {"cell": {"a": 10.413, "b": 5.721, "c": 9.966, "beta": 112.6}, "sites": [["Ba", "2a", 0, 0, 0], ["Ba", "2a", 0.1837, 0, 0.4861], ["Ba", "2a", 0.428, 0, 0.2567], ["Ba", "2a", 0.6223, 0, 0.7536], ["Re", "2a", 0.7196, 0, 0.1483], ["Re", "2a", 0.8945, 0, 0.6073], ["B", "2a", 0.3802, 0, 0.8341], ["O", "2a", 0.055, 0, 0.7608], ["O", "2a", 0.4675, 0, 0.979], ["O", "2a", 0.7058, 0, 0.5316], ["O", "2a", 0.8987, 0, 0.257], ["O", "4b", 0.1494, 0.2748, 0.2353], ["O", "4b", 0.2234, 0.2765, 0.0196], ["O", "4b", 0.3417, 0.2089, 0.7557], ["O", "4b", 0.4303, 0.2527, 0.5122]], "relaxed_in": "r²SCAN", "starting_structure": "a guess, made by putting other elements into another crystal's structure, and relaxing or resizing it with learned potentials"}, "ground_state": {"method": "r²SCAN", "program": "dft", "energy_above_hull_meV_per_atom": 0, "band_gap_eV": 0.53, "band_gap_with_spin_orbit_eV": 0.48, "magnetic_order": "antiferromagnetic"}, "notes_on_the_results": {"notes": ["HSE06 can hold up moments and open a false gap in a compound of a 4d or 5d metal that is really a metal, as many ruthenates and molybdates are.", "HSE06 with spin–orbit coupling isn't set up here for magnets. The change that the coupling makes in r²SCAN would leave a gap of 1.58 eV, but what it does to this partly filled shell there needn't hold in HSE06."]}, "run_times": {"this_property": ["HSE06 single point with band energies (38 atoms, 18 k-points, bands at 6 k-points, spin-polarised): 2.1 min on 32 vCPUs (AMD EPYC)."]}}